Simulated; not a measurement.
{"formula": "Pd6BP", "space_group": "R-3", "property": "optical response and colour of a metal", "method": {"name": "r²SCAN", "program": "dft", "known_error": "In our tests on 21 metals, its reflectance near 633 nm missed the measured one by 4 percentage points in the median, but by 19 to 28 in copper, TiN and AuAl₂, and in an earlier test by 38 in VN."}, "notes": ["The spectrum is that of independent particles, without local fields or spin–orbit coupling. The free electrons' damping isn't calculated, but taken as 0.1 eV. The transitions between bands are smeared by 0.1 eV, and their lifetimes, which would smooth peaks and dips, are left out.", "A reflectance is a flat surface's at normal incidence, and the colour is that of its mirror reflection in daylight. They and ε are means over polarisations. The film is free-standing and has that mean ε, and the sunlight is AM1.5G. The sphere is far smaller than the wavelength, and a value for a range is a mean over photon energy.", "The lowest plasmon is taken as the first energy at which ε₁ rises through zero with an ε₂ under 2, or under 5 if that zero is sharp."], "values": {"unscreened_plasma_energy_of_free_electrons_eV": 3.36, "least_unscreened_plasma_energy_over_polarisations_eV": 3.29, "polarisation_of_plasmon_and_onset": "none, as they are those of the mean ε", "lowest_plasmon_eV": null, "interband_onset_eV": null, "reflectance_percent": {"450 nm": 46, "550 nm": 48, "633 nm": 53, "650 nm": 54}, "permittivity_at_633_nm": {"ε1": -2.1, "ε2": 16}, "interband_ε2": {"0.5 eV": 78, "0.75 eV": 49, "1 eV": 33, "1.25 eV": 22, "1.5 eV": 22, "2 eV": 16, "3 eV": 10, "5 eV": 8.5}, "plasmonic_quality_−ε1/ε2_at_633_nm": 0.13, "colour_CIELAB": {"L*": 76, "a*": 1, "b*": 3, "C*": 4}, "sunlight_absorbed_by_an_opaque_piece_percent": 44, "daylight_through_a_10_nm_film_percent": 30, "width_of_hyperbolic_range_eV": 0.0, "absorption_of_a_small_sphere_in_water_um2_per_um3": {"400 to 700 nm": 19, "700 to 1350 nm": 6.0}, "mean_interband_ε2_from_800_to_2500_nm": 38}, "structure": {"cell": {"a": 5.312, "c": 14.143}, "sites": [["Pd", "18f", 0.0122, 0.3691, 0.4141], ["B", "3a", 0, 0, 0], ["P", "3b", 0, 0, 0.5]], "relaxed_in": "r²SCAN", "starting_structure": "a calculated one from the Alexandria database"}, "ground_state": {"method": "r²SCAN", "program": "dft", "energy_above_hull_meV_per_atom": 34, "magnetic_order": "none"}, "notes_on_the_results": {"notes": ["The free electrons' plasma energy is 3.36 eV (3.4 across c and 3.3 along c). The mean ε₁ first rises through zero at 2.19 eV, but with an ε₂ of 15 that is too damped to count as a plasmon. The mean ε has no plasmon up to 24 eV.", "The mean ε₂ of the transitions between bands is already over 1 at 0.3 eV, the lowest energy that is looked at, so no onset is given.", "The absorption of a small sphere of it in water has no strong, clear peak between 0.5 and 5 eV, but rises to 56 μm² per μm³ by 5 eV. The sphere's plasmon needs ε₁ near −3.5 and a small ε₂.", "From 4.35 eV to 4.85 eV, ε₁ is negative for one polarisation and positive for another, and that is the widest of several such stretches. But to count as hyperbolic it has to be larger in size than ε₂ in both, and no such range is 0.05 eV wide. Within that stretch it comes nearest at 4.67 eV, where ε is 0.44 + 9.5i across c and −0.41 + 9.1i along c."]}, "run_times": {"this_property": ["r²SCAN single point with independent-particle optics (8 atoms, 8×8×8 k-mesh, 125 bands, k·p interpolation between the k-points): 2.0 min on 4 vCPUs (AMD EPYC)."]}}